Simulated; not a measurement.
{"film": "amorphous Ga–Zn oxide (Ga:Zn = 1:1)", "defect": "two H in an oxygen vacancy", "series": "Pairs of H in oxygen vacancies in amorphous Ga–Zn oxide (Ga:Zn = 1:1), from site to site", "method": "Plane-wave PAW DFT in our DFT code, at the one k-point (¼, ¼, ¼) and at the film's own fixed lattice. r²SCAN found the structures, with the middle of a smooth cutoff at 330 eV in the searches and then at 540 eV. HSE06, DD-PBE0 and HISS are single points at those structures, at 510 eV. DD-PBE0 has 1/ε∞ = 0.306 of exact exchange, by the film's calculated ε∞, and HISS is a double range-separated hybrid. An even number of electrons was relaxed without spin, and then tested for a lower magnetic state in r²SCAN, but in the hybrids only at saddles with a narrow gap. \"HSE06, relaxed\" is no single point, but has each structure converged again in HSE06. At each charge DFT relaxed starting structures about the site, and for a full shell that stayed there a learned potential proposed more. The lowest form at the site was taken, which needn't be the lowest in the cell. Where hops were searched, it then settled, step by step, into any lower minimum that it reaches with its electrons kept, either over less than 0.2 eV or, if that minimum is no hop away, by a way no higher than its lowest hop. Values are for the settled form unless they say otherwise. At charge 0 only forms with both H on metals were searched, and others may lie lower. At +2, which was searched less widely, the pair is H₂, or one H on metal with a hydroxyl near it. A formation energy has the Fermi level at the conduction edge, counts O from ½O₂ and H from ½H₂ at rest, and has Kumagai and Oba's correction for a charge's images. A level (q/q′) is the Fermi level at which those charges tie. Levels are counted from the same method's conduction edge in the perfect cell, with its atoms at rest, so a negative one is in the gap and a positive one in the band. That edge is at Γ, from a 2×2×2 mesh. Electrons that spread over more than a quarter of the atoms are the band's, and give no value. Atoms' shares and charges, lengths and harmonic wavenumbers are r²SCAN's. A free energy adds the ideal gas and three modes for each atom that comes or goes, and no other change in the film's vibrations or edges. To see whether the glass itself had relaxed, each full shell's form was undone, with any missing O put back in the best of up to 25 holes. A form one hop away wasn't, and may include such a gain. It's the end of one of the lowest few hops, and others may end lower. In, Ga and Zn count as bonded to O within 2.65, 2.35 and 2.5 Å, and to H within 2.45, 2.2 and 2.25. A bond to O is broken or made if it passes that by 0.15 Å on both sides. Coordinates are in Å from the O, the vacant site, the H or the middle of two H.", "film's_making": "The film is modelled by 8 cubic, periodic and stoichiometric cells of 162 atoms, with no surface and no hydrogen of their own. A learned potential cooled each from a melt, at 10 K/ps from 1,900 to 700 K, at no pressure. r²SCAN relaxed the cells to zero pressure, though a cube keeps a shear stress of about 1 GPa, and aged them: it put a vacancy (neutral, and +2) or a proton at each O, or a hydride beside each metal atom, relaxed, undid that and relaxed again, and kept any form that was over 0.04 eV lower with no O–O or metal–metal bond. A wider search can still find lower ones. A sputtered or ALD film isn't made so, and its structure may differ.", "known_errors": "At 34 sites r²SCAN's search was repeated with twice the effort and another seed. Of their 60 forms, 49 kept their energy within 0.05 eV. Seven came out lower, by up to 0.4 eV (about 30% of r²SCAN's gap), and four higher, by up to 0.75. Forms in five compositions were relaxed again in cells eight times as large, in r²SCAN at the lower cutoff and with no new search. Some bare vacancies then gave their electrons to the band, and fell by 0.4 to 1.5 eV (30% of r²SCAN's gap or more), so the small cell can hold forms that a film wouldn't. They were all three neutral ones whose filled level lay within 0.3 eV of the conduction edge, three of 13 from there to 0.7, and seven of nine at +1 within 0.6, but none of 13 deeper forms. With electrons kept at the defect, 39 levels moved by 0.05 eV (root mean square; 4% of that gap), and 81 formation energies by 0.06, but 20 others, in which more than five atoms move over 0.5 Å, by 0.18 (15%). At the same structures, 16 r²SCAN levels differed in VASP by 0.04 eV, and 40 formation energies by 0.07 (root mean squares; 3 and 5% of the gap). From each method's conduction edge, 29 levels lay on average 0.57 eV higher in r²SCAN than in the RPA with G₀W₀'s edge, and 0.40 higher in HSE06 (19 and 14% of G₀W₀'s gap). DD-PBE0's and HISS's differed from the RPA's by 2 and 5% of it (root mean squares), though their gaps are 17% wider.", "lab_check": "We found no measured thermodynamic level or formation energy of this defect in an amorphous film, so those and their trends with composition are unchecked. HSE06's gap of amorphous InGaZnO₄ is 21% under measured ones, and DD-PBE0's and HISS's are 8 to 9% over.", "cell": {"atoms": "Ga36 Zn36 O90", "side_Å": 12.64, "film's_density_g/cm³": 5.17}, "site": "cell 4, site 72 (Ga2Zn), an O that was chosen at random, apart from its cell's others", "that_O_in_the_perfect_film": {"its_metals_(and_how_many_O_each_has)": "Ga at 1.85 Å (4 O), Ga at 1.89 Å (4 O), Zn at 1.97 Å (4 O)", "Bader_charge_e": -1.34, "electron's_potential_energy_over_the_mean_at_O_eV": -0.13}, "cell's_gap_eV": {"r²SCAN": 1.6, "HSE06": 2.83, "DD-PBE0": 4.1, "HISS": 3.76, "HSE06, relaxed": 2.86}, "calculated_static_permittivity_in_the_correction": 10.8, "charges": [{"charge": "+2", "starting_structures": "31, of which 2 went to another place or bonding", "hydrogen_is": "one H on metal and a hydroxyl", "hydrogen": [{"nearest_O_Å": 2.499, "its_metals": "Ga at 1.77 Å (4 O), Ga at 1.77 Å (3 O)", "other_H_Å": 3.671, "Bader_charge_e": -0.5}, {"nearest_O_Å": 0.968, "next_O_Å": 2.36, "between_those_O_Å": 2.95, "nearest_O's_metals": "Ga at 1.83 Å (4 O), Ga at 2.04 Å (5 O)", "other_H_Å": 3.671, "Bader_charge_e": 0.61}], "from_the_chosen_site_Å": 1.92, "film's_change": {"furthest_move": "O by 0.52 Å", "move_over_0.5_Å": "1 O", "bonds_broken": "4 Zn–O"}, "atoms_within_3.5_Å_xyz": "O -1.35 -0.87 -0.09; Ga -0.40 -0.29 -1.58; H 0.99 -1.21 -0.96; H -0.99 1.21 0.96; O -0.74 1.54 -1.60; Zn -0.26 -2.23 0.81; O -1.00 1.25 1.93; O 1.53 -1.76 1.58; Ga 2.39 -1.72 -0.01; O 1.73 1.18 2.22; O 0.96 0.21 -3.02; Zn 2.47 0.68 -1.98; O 2.23 2.21 -0.85; Ga -3.21 -0.50 0.10; Ga -1.75 -0.20 2.75; O 3.38 -0.20 -0.21; O -1.17 -1.97 2.56; O -1.32 -1.07 -3.03; Zn 3.02 1.58 0.79; O 0.05 3.42 0.75", "H's_wavenumbers_cm⁻¹": [3710, 1511, 986, 878, 637, 603], "formation_energy_eV": {"r²SCAN": 3.93, "HSE06": 4.34, "DD-PBE0": 5.4, "HISS": 5.19, "HSE06, relaxed": 4.38}, "of_which_the_images'_correction_in_r²SCAN_eV": 0.49, "to_add_for_a_free_energy_eV": {"for its O, against 0.2 bar of O₂": {"100 °C": -0.39}, "for its H, against 0.05 bar of H₂": {"100 °C": 0.75}, "note": "Those two gases can't be in equilibrium together. In H₂, water sets a far lower potential for O, which wasn't calculated."}}, {"charge": "+1", "starting_structures": "2, of which 1 trapped their charge elsewhere in the film and 1 gave electrons to the conduction band", "no_form": "r²SCAN found none here, and the hybrids weren't tried."}, {"charge": "0", "starting_structures": "39", "hydrogen_is": "two H on metals", "hydrogen": [{"nearest_O_Å": 2.47, "its_metals": "Ga at 1.61 Å (4 O), Ga at 2.03 Å (3 O)", "other_H_Å": 2.194, "Bader_charge_e": -0.47}, {"nearest_O_Å": 2.402, "its_metals": "Zn at 1.59 Å (3 O), Ga at 1.87 Å (3 O)", "other_H_Å": 2.194, "Bader_charge_e": -0.45}], "from_the_chosen_site_Å": 0.74, "film's_change": {"furthest_move": "Zn by 1.44 Å", "move_over_0.5_Å": "1 Zn", "bonds_broken": "3 Zn–O", "bonds_made": "1 Zn–O"}, "H's_wavenumbers_cm⁻¹": [1792, 1676, 961, 743, 648, 444], "formation_energy_eV": {"r²SCAN": 4.12, "HSE06": 4.09, "DD-PBE0": 4.17, "HISS": 4.41, "HSE06, relaxed": 4.08}, "to_add_for_a_free_energy_eV": {"for its O, against 0.2 bar of O₂": {"100 °C": -0.39}, "for its H, against 0.05 bar of H₂": {"100 °C": 0.61, "250 °C": 0.85}, "note": "Those two gases can't be in equilibrium together. In H₂, water sets a far lower potential for O, which wasn't calculated."}}], "level_(+2/0)_from_the_conduction_edge_eV": {"r²SCAN": 0.09, "HSE06": -0.13, "DD-PBE0": -0.62, "HISS": -0.39, "HSE06, relaxed": -0.15}, "stable_charge_at_the_conduction_edge,_before_any_hop": {"r²SCAN": "+2", "HSE06": "0", "DD-PBE0": "0", "HISS": "0", "HSE06, relaxed": "0"}, "those_methods_agree_on_it": false, "formation_energy_of_this_site's_vacancy_with_no_H,_before_any_settling_elsewhere,_by_charge_eV": {"+2": {"r²SCAN": 4.0, "HSE06": 4.36, "DD-PBE0": 5.41, "HISS": 5.16, "HSE06, relaxed": 4.39}, "0": {"r²SCAN": 4.11, "HSE06": 3.97, "DD-PBE0": 4.07, "HISS": 4.37, "HSE06, relaxed": 3.96}}, "energy_of_filling_it_from_H₂,_for_each_H,_with_electrons_at_the_conduction_edge_eV": {"from charge 0 to 0": {"r²SCAN": 0.0, "HSE06": 0.06, "DD-PBE0": 0.05, "HISS": 0.02, "HSE06, relaxed": 0.06}, "from charge +2 to 0": {"r²SCAN": 0.06, "HSE06": -0.14, "DD-PBE0": -0.62, "HISS": -0.37, "HSE06, relaxed": -0.16}}, "notes": ["At charge 0, the film doesn't go back once the defect is undone, but in r²SCAN stays 0.19 eV over where it began."], "note_on_the_runs": "A run of rough relaxations has up to four, with the time of all and the steps of the longest.", "run_times": ["rough r²SCAN relaxations of a search, in our DFT code, 28 runs (162 to 163 atoms): 85 to 2,058 s each on 4 vCPUs (AMD EPYC, Intel Xeon).", "relaxations with a learned potential, and not DFT, 2 runs (163 atoms): 4 to 5 s each on one shared H100.", "r²SCAN relaxation and single point, in our DFT code, 3 runs (162 to 163 atoms): 145 to 157 s each on 8 vCPUs (AMD EPYC).", "single points in HSE06, DD-PBE0, HISS, with the search for lower states, in our DFT code, 2 runs (163 atoms): 43 to 59 s each on one H100.", "HSE06 relaxation and single point, in our DFT code, 2 runs (163 atoms): 23 to 26 s each on one H100.", "r²SCAN force constants by finite differences, in our DFT code, 3 runs (162 to 163 atoms): 339 to 411 s each on 8 vCPUs (AMD EPYC, Intel Xeon).", "the molecule O₂ in each method, in our DFT code (2 atoms): 79 s on one H200.", "the molecule H₂ in each method, in our DFT code (2 atoms): 50 s on one H200.", "rough r²SCAN relaxations of a search, in our DFT code (162 atoms): 8 s on one H200.", "r²SCAN relaxation and single point, in our DFT code (162 atoms): 13 s on one H200.", "single points in HSE06, DD-PBE0, HISS, with the search for lower states, in our DFT code (162 atoms): 40 s on one H200.", "HSE06 relaxation and single point, in our DFT code (162 atoms): 18 s on one H200.", "single points in r²SCAN, HSE06, DD-PBE0, HISS, with the search for lower states, in our DFT code (162 atoms): 104 s on one H200.", "single points in HSE06, with the search for lower states, in our DFT code (162 atoms): 31 s on one H200."]}